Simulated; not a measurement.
{"step": "H2* → 2 H*", "covered_by": "N*, 19 in the cell, or 13.9 a nm²", "face": "γ-TiAl(110)", "about": "Part of a network of reactions for the thermal atomic layer deposition of TiAl on itself. The slab was cut from the crystal at rev-vdW-DF2's lattice (a = 2.808, c = 4.064 Å), and is 8.4 Å thick, with its lowest 57% of atoms held and Al outermost. Its indices are those of the usual four-atom cell, whose a is √2 times that one. In rev-vdW-DF2 it had the lowest surface energy, by only 1 to 3%, of 8 endings of 5 low-index faces that aren't polar, each in its smallest cell, at chemical potentials midway between those of the film's equilibria with its two neighbouring solids. In rev-vdW-DF2's tests of this slab with Cl, CO and an adatom, a finer k-mesh than the energies' moved an energy of adsorption by up to 0.02 eV (1.3%), a wider cell (where the site was the same) by 0.02 eV (1.4%), and more held layers by 0.09 eV (6.0%), where the percentages are of those energies' mean size. The film is taken to be this form of the crystal, though it may grow in another, or be amorphous. The clean slab has no moment in rev-vdW-DF2, but r²SCAN+rVV10 has a magnetic state that is 5 meV an atom lower, which isn't used.", "method": "Plane-wave PAW DFT in our DFT code. rev-vdW-DF2 made the structures and vibrations, from starts that learned potentials proposed, and r²SCAN+rVV10, optB88-vdW and RPBE are single points on those structures. optB88-vdW is close kin to rev-vdW-DF2, so their agreement shows little. RPBE has no dispersion, so it binds large fragments too weakly, to the slab and to each other. A star marks what is adsorbed. Energies are electronic, with no zero-point energy unless they say so. PET-MAD ran with D3 dispersion. The slab is Al48Ti36, with its lowest 48 atoms held, in a cell of 1.37 nm² by 25 Å, with a dipole correction. Its k-mesh is 2×2 shifted for structures and 3×3 for energies, which are extrapolated from a Gaussian smearing of 0.2 eV. Each energy had a search for lower electronic states. rev-vdW-DF2's also tested for a magnet, and the other methods have spin only where it found one. In a bond or a structure the slab's atoms are marked (s) and the layer's (l), and z is from the slab's highest atom under the layer alone. Atoms count as bonded within 1.22 times the sum of their covalent radii plus 0.1 Å, and hollows of different stacking aren't told apart. Wavenumbers are with the slab held still, so by the reduced mass the stretch of a bond to one of its atoms is too low, by up to about half where that atom is much the lighter. The layer is held still too, so the stretch of a heavy atom's bond to one of its light atoms can be several times too low. The layer's copies are spectators, and whatever the equation names is added to them. Every structure has that same count, which stay whole on the slab but are arranged anew, and its energy is taken against the layer alone, as its own search arranged it, which needn't be the lowest way. What is added can squeeze the spectators into the rest of a small cell, which can cost more than on a wide face at this coverage. Only a metal atom that is added, bare or in a complex, may bond to spectators, and not if one of its ligands is their like. Any other bond to one counts as another species, and so as another step. Whether such a layer would form, or last at a process's temperature, isn't tested here. Each reactant and product is at its lowest found, in a cell of its own with the whole layer. But H2* was sought by landing the free molecule, so a lower form may lie behind a barrier. A path may pass through such a form, and the values still count from the given one.", "the_layer_alone_in_rev-vdW-DF2": {"copies_by_their_bonds": {"N to 2 Al and 2 Ti": 7, "N to 2 Al and 1 Ti": 6, "N to 2 Al and 4 Ti": 3, "N to 3 Al and 2 Ti": 2, "N to 3 Al and 3 Ti": 1}, "copies_under_a_slab_atom": 13, "it_rebuilds_the_face": "It moves atoms of the slab by up to about 1.5 Å."}, "search": "The learned potential PET-MAD began 18 scans and 40 guesses with the bonds half made, tried tops in 128 further arrangements of the spectators, and refined the lowest. Another search began from a low pose of H2* that DFT had relaxed. DFT tried only the lowest few paths, and a lower one may exist. Moves between sites, of the spectators too, are taken to be faster than the step.", "known_errors": ["Against 15 barriers of small molecules on Ru, Rh, Ir and NiAl, derived from measurements (three are those of functionals that match molecular beams, one of them RPBE), the mean absolute error was 0.41 eV (46% of the mean size) in rev-vdW-DF2, 0.50 (55%) in r²SCAN+rVV10, 0.35 (39%) in optB88-vdW and 0.16 (18%) in RPBE. On average rev-vdW-DF2 put the 7 from the gas 0.56 eV (77%) too low, the 5 splittings on the surface 0.29 eV (31%) too low and the 3 recombinations 0.28 eV (22%) too high. In rev-vdW-DF2, 29 differences between them of over 0.2 eV (0.87 on average) were 58% off, and 86% had the right sign. So rev-vdW-DF2 missed our pass mark (0.2 eV and 25%, with differences under 50% off and 85% right in sign). RPBE met it. Trends between faces are barely tested. No measured case had a halogen, a precursor or a large ligand, or was on Mo or a silicide.", "That check is of clean faces. Among spectators only two values were checked, water's binding among O on Ru and CO's barrier to burning among O on Rh (with 0.44 of a layer, against the measured 0.5), and the mean absolute error was 0.18 eV (20% of the mean size) in rev-vdW-DF2, 0.33 (37%) in r²SCAN+rVV10, 0.18 (21%) in optB88-vdW and 0.27 (30%) in RPBE. These are too few for a pass.", "A lower arrangement may exist. A fragment that is no step's reactant has seldom had such a start.", "Of 161 random states and tops on covered faces, a search twice as long from another seed found one lower by over 0.1 eV for 29 (18%), by 1.12 eV at most, and only a higher one for 25. It found one for 1 of the 2 that had none.", "In 14 random cases with no spin in the narrower cells, VASP's r²SCAN+rVV10 gave the saddles' heights over their two ends within 0.008 eV of this program's on average (1.0% of their mean size), and 0.04 eV at worst."], "outcome": "The top is a saddle that was converged on DFT's forces, with a negative curvature along its mode. DFT relaxations from its two sides gave the structures before and after it. Those could stop at 0.05 eV/Å, so either may be a shelf and no true minimum.", "top_above_the_reactants_eV": {"covered": {"r²SCAN+rVV10": 0.58, "optB88-vdW": 0.55, "RPBE": 0.15}, "clean": {"rev-vdW-DF2": 0.55, "r²SCAN+rVV10": 0.55, "optB88-vdW": 0.57, "RPBE": 0.66}}, "top_above_the_free_molecule_eV": {"covered": {"optB88-vdW": 0.33, "RPBE": 0.11, "signs": "agree"}, "clean": {"rev-vdW-DF2": 0.5, "r²SCAN+rVV10": 0.51, "optB88-vdW": 0.51, "RPBE": 0.67}}, "top_above_the_products_eV": {"covered": {"r²SCAN+rVV10": 2.83, "optB88-vdW": 2.48, "RPBE": 2.01}, "clean": {"rev-vdW-DF2": 1.64, "r²SCAN+rVV10": 1.78, "optB88-vdW": 1.61, "RPBE": 1.47}}, "reaction_energy_eV": {"covered": {"r²SCAN+rVV10": -2.24, "optB88-vdW": -1.93, "RPBE": -1.86, "signs": "agree"}, "clean": {"rev-vdW-DF2": -1.09, "r²SCAN+rVV10": -1.23, "optB88-vdW": -1.04, "RPBE": -0.81}}, "rates": {"about": "By transition-state theory, at kT/h over the highest in free energy of the top and the two sides, with no tunnelling, diffusion or count of equivalent paths. Where two fragments meet, a constant is per site, and is to be multiplied by both coverages. The adsorbate's atoms vibrate harmonically on a rigid slab, with imaginary modes and those under 50 cm⁻¹ raised to that, which understates the entropy of what is loosely bound. They leave out the layer's own vibrations and the entropy of its arrangements.", "°C": [200, 300, 400], "forward": {"rev-vdW-DF2_zero_point_change_to_the_top_eV": -0.07, "rev-vdW-DF2_prefactor_over_the_top_at_300_°C_per_s": "2.7e+12", "log10_rate_constant_per_s": {"rev-vdW-DF2": [7.6, 8.5, 9.0], "r²SCAN+rVV10": [6.9, 7.9, 8.5], "optB88-vdW": [7.3, 8.2, 8.8], "RPBE": [11.6, 11.7, 11.8], "range": [4.7, 3.8, 3.3], "range_without_RPBE": [0.7, 0.6, 0.5]}}, "backward": {"rev-vdW-DF2_zero_point_change_to_the_top_eV": -0.08, "rev-vdW-DF2_prefactor_over_the_top_at_300_°C_per_s": "1.5e+13", "log10_rate_constant_per_s": {"rev-vdW-DF2": [-12.0, -7.6, -4.4], "r²SCAN+rVV10": [-16.2, -11.0, -7.3], "optB88-vdW": [-12.5, -8.0, -4.7], "RPBE": [-7.5, -3.8, -1.2], "range": [8.7, 7.2, 6.1], "range_without_RPBE": [4.2, 3.4, 2.9]}}, "from_the_gas": {"about": "Of an ideal gas that is trapped at every collision, and then either leaves or takes this step, on 15 sites a nm². It assumes a free way to where the path begins, which may be a ready hole in the layer, so the real chance may be orders of magnitude lower.", "collisions_per_site_and_s_at_10_Pa": [57000.0, 52000.0, 48000.0], "log10_chance_per_collision_if_the_way_in_is_free": {"rev-vdW-DF2": [-5.3, -4.7, -4.3], "r²SCAN+rVV10": [-5.3, -4.7, -4.3], "optB88-vdW": [-5.6, -4.9, -4.5], "RPBE": [-3.2, -3.0, -2.8], "range": [2.4, 1.9, 1.7], "range_without_RPBE": [0.3, 0.2, 0.2]}}}, "in_rev-vdW-DF2": {"apart": {"H2*": "no bond to the slab", "H*": "H to 2 Al"}, "along_the_path": {"before": {"eV_against_the_top_on_the_structures_mesh": -0.51, "parting_H1–H2_Å": 0.75, "bonded": "it lies clear of the slab"}, "top": {"eV_against_the_top_on_the_structures_mesh": 0.0, "parting_H1–H2_Å": 0.97, "bonded": "H to 1 Al (×2)"}, "after": {"eV_against_the_top_on_the_structures_mesh": -1.12, "parting_H1–H2_Å": 2.26, "bonded": "H to 1 Al; H to 2 Al"}}, "at_the_top": {"bonds_to_the_slab_Å": {"H1–Al(s)": [1.78], "H2–Al(s)": [1.82]}, "own_bonds_Å": {"H1–H2": 0.97}, "bader_charge_e": -0.53, "bader_charges_e": {"H1": -0.32, "H2": -0.21}, "work_function_eV": {"the_layer_alone": 4.2, "with_it": 4.17}, "wavenumbers_cm-1": "676i 393 815 953 1395 1587", "to_the_nearest_spectators_Å": ["H2–N(l) 2.83", "H2–N(l) 2.88", "H1–N(l) 2.96"], "structure_Å": "H1 0.00 0.00 1.49; H2 0.22 0.87 1.13; Al(s) -0.16 -0.24 -0.26; N(l) -1.96 0.56 -0.65; N(l) 1.68 -0.58 -0.88; N(l) -0.54 -1.99 -0.64"}}, "notes": ["On the clean face, the saddle's mode hardly changes the reacting H–H distance, so it's mainly another motion, such as a turn, a slide or an approach to the slab."], "doubts": ["Some of these results are doubtful; see the notes after them."], "notes_on_the_results": {"doubts": ["H2*, with the layer, moves an atom of the slab by about 2.0 Å, so it doesn't simply lie on the face as that was cut.", "In rev-vdW-DF2 1 of 3 starts of H2* didn't stay as they were. The lowest of those moved an atom of the surface by 2.5 Å, 0.20 eV below the given state, which may be short-lived.", "H*, with the layer, moves an atom of the slab by about 1.53 Å, so it doesn't simply lie on the face as that was cut.", "The top, with the layer, moves an atom of the slab by about 1.56 Å, so it doesn't simply lie on the face as that was cut."]}, "run_times": ["a search for a fragment's layers with the learned potential PET-MAD (108 atoms): 4,782 s on 16 vCPUs (AMD EPYC).", "anneals by molecular dynamics, and relaxations with a learned potential, and not DFT (103 atoms): 100 s on one shared H100.", "relaxations with a learned potential, and not DFT (103 atoms): 2 s on one shared H100.", "rev-vdW-DF2 relaxation of a slab in our DFT code, 5 runs (103 atoms): 93 to 200 s each on 16 vCPUs (AMD EPYC, Intel Xeon).", "rev-vdW-DF2 single point on a slab in our DFT code, with a search for lower electronic states, 6 runs (103 to 105 atoms): 37 to 1,125 s each on 16 vCPUs (AMD EPYC, Intel Xeon).", "a search for a fragment's poses with the learned potential PET-MAD (86 atoms): 153 s on 16 vCPUs (Intel Xeon).", "a search for a step's saddles with the learned potential PET-MAD, 3 runs (86 to 105 atoms): 1,775 to 3,036 s each on 16 vCPUs (AMD EPYC, Intel Xeon).", "a search for a fragment's poses among spectators with the learned potential PET-MAD (105 atoms): 1,511 s on 16 vCPUs (AMD EPYC).", "rev-vdW-DF2 search for a saddle and its ends in our DFT code, with the learned potential PET-MAD choosing the steps, 2 runs (105 atoms): 434 to 1,769 s each on 16 vCPUs (AMD EPYC, Intel Xeon).", "r²SCAN+rVV10 single point on a slab in our DFT code, with a search for lower electronic states, 3 runs (103 to 105 atoms): 148 to 196 s each on 16 vCPUs (AMD EPYC).", "optB88-vdW single point on a slab in our DFT code, with a search for lower electronic states, 3 runs (103 to 105 atoms): 46 to 110 s each on 16 vCPUs (AMD EPYC, Intel Xeon).", "RPBE single point on a slab in our DFT code, with a search for lower electronic states, 3 runs (103 to 105 atoms): 37 to 56 s each on 16 vCPUs (AMD EPYC, Intel Xeon).", "rev-vdW-DF2 force constants of an adsorbate by finite differences in our DFT code (105 atoms): 352 s on 16 vCPUs (Intel Xeon)."]}